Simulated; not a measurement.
{"formula": "Cs2KMnF6", "space_group": "Fm-3m", "property": "relaxed structure and ground state", "method": {"name": "PBEsol", "program": "dft", "in_general": "The crystal is relaxed with density functional theory in a plane-wave PAW code, using PBEsol, a GGA functional, with spin. DFT starts from a learned potential's guess (PET-MAD or PET-OMat) where that lies near the starting structure, and from the starting structure too where the guess goes far. A few collinear magnetic orders are tried wherever a moment survives, and the relaxation keeps the starting symmetry unless such an order lowers it. All this is at 0 K, for perfectly ordered crystals, without zero-point energy, spin–orbit coupling, a Hubbard U or long-range dispersion forces."}, "caution": "Some of these results are doubtful; see the notes after them.", "structure": {"cell": {"a": 8.992}, "sites": [["Cs", "8c", 0.25, 0.25, 0.25], ["K", "4a", 0, 0, 0], ["Mn", "4b", 0.5, 0.5, 0.5], ["F", "24e", 0.2841, 0, 0]], "relaxed_in": "PBEsol", "starting_structure": "a calculated one from the Materials Project", "before_relaxation": {"space_group": "Fm-3m", "cell": {"a": 9.218}, "sites": [["Cs", "8c", 0.25, 0.25, 0.25], ["K", "4a", 0, 0, 0], ["Mn", "4b", 0.5, 0.5, 0.5], ["F", "24e", 0.2842, 0, 0]]}}, "values": {"volume_Å3_per_atom": 18.18, "density_g_per_cm3": 4.33, "formation_energy_eV_per_atom": -2.707, "band_gap_eV": 0.28, "least_direct_gap_eV": 0.37, "magnetic_order": "ferromagnetic", "net_spin_moment_μB_per_formula_unit": 4.0, "largest_atomic_spin_moment_μB": 3.13}, "notes_on_the_results": {"notes": ["Relaxed Cs₂KMnF₆: space group Fm-3m, 10 atoms in the primitive cell, 18.18 Å³ per atom, 4.33 g/cm³", "Neighbours: Cs has 12 F at 3.19 Å [CsF₁₂ cuboctahedron]. K has 6 F at 2.55 Å [KF₆ octahedron]. Mn has 6 F at 1.94 Å [MnF₆ octahedron]. F has 1 Mn at 1.94 Å, 1 K at 2.55 Å and 4 Cs at 3.19 Å. The shortest Cs–K distance is 3.89 Å and Cs–Mn 3.89 Å.", "Formation energy: −2.707 eV per atom, from bcc Cs (space group Im-3m), bcc K (space group Im-3m), α-Mn (space group I-43m, taken as ferrimagnetic, unlike the real metal) and F₂ molecules.", "Magnetism: undecided, since the lowest states are too close to rank with confidence. One has opposed spins and no net moment, and the results here are for another, which is ferromagnetic, with a net moment of 4.00 μB per formula unit (μ₀M = 0.257 T). The moments within atomic spheres, whose radii are about 0.4 of each atom's shortest bond and so grow with it, are Mn 3.13; F 0.05 and 0.02 μB.", "This is the lowest state found from 11 collinear starts. On one structure close to the final one, rougher runs with fewer k-points give the states these energies in meV per Mn, by the share of Mn–Mn pairs that are opposed: half at 6.32 Å, 0.0; parallel, 0; all at 6.32 Å, +0.3. With each relaxed and with the full k-points, the best other state lies within 0.1 meV per Mn of it. In the rougher runs, an opposed order at +0.3 meV per Mn has a gap in PBEsol that is 0.05 eV wider than parallel spins'.", "The starting symmetry leaves electrons in a partly filled degenerate level, so strains that split it were tried too, and led to this state.", "Parallel spins gain 96 meV per Mn on leaving the crystal's symmetry, under which the electrons share a degenerate level's orbitals equally. That comes from filling some of those orbitals rather than others, together with the distortion, and mostly from the filling if the atoms hardly move.", "That distortion strains the crystal by up to 2.4% and shifts atoms by up to 0.07 Å, which is averaged out in the structure above. Before that averaging, Mn has 6 F (2 at 1.83 and 4 at 2.00 Å).", "Band gap (PBEsol): 0.28 eV, indirect, from L to X. Both edges belong to the majority spin. The least direct gap within one spin is 0.37 eV, at X."]}, "run_times": {"this_calculation": ["The learned potential PET-OMat, first guess at the structure, which DFT may not use (10 atoms): 10 s on 4 vCPUs (Intel Xeon).", "PBEsol single point, 18 runs (spin-polarised): from 3 s (10 atoms, 4×4×4 k-mesh) to 13 s (20 atoms, 108 k-points) on 4 vCPUs, summing to 2.0 min.", "PBEsol single point, 2 runs (spin-polarised): 8 s (20 atoms, 256 k-points) and 30 s (40 atoms, 64 k-points, light settings) on 16 vCPUs.", "PBEsol relaxation (10 atoms, 6×6×6 k-mesh, spin-polarised, 5 steps): 6 s on 4 vCPUs (AMD EPYC).", "PBEsol relaxation (10 atoms, 192 k-points, spin-polarised, 10 steps): 22 s on 16 vCPUs (AMD EPYC).", "PBEsol single point with band energies, 2 runs (10 atoms, 192 k-points, spin-polarised): 7 s (bands at 21 k-points) and 12 s (bands at 71 k-points) on 4 vCPUs (AMD EPYC).", "Together these used 26 vCPU-minutes."]}}